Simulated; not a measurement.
{"property": "core-level binding energies and their shifts (XPS)", "surface": "β-Si₃N₄(0001) with 6.0 NH₂ and 6.0 NH per nm²", "species": "Hhfac (hexafluoroacetylacetone (enol)), adsorbed whole. 1 of its C is bonded to 1 N of the surface. It accepts 2 hydrogen bonds.", "structure_from": "r²SCAN+rVV10 in our DFT code relaxed it, after a search with a learned potential. It's the lowest structure found in which the adsorbate stays whole, but the search also met a lower product of a reaction. In that functional it lies at -0.63 eV from the clean slab and the free adsorbate.", "series": ["Core levels after adsorption of the β-diketones on β-Si₃N₄(0001) with 6.0 NH₂ and 6.0 NH per nm², changing the end groups", "Core levels after adsorption of Hhfac on NHx-ended nitrides, changing the nitride", "Core levels after adsorption of Hhfac on the metals, nitrides and oxides that meet in selective deposition, changing the surface", "Core levels after adsorption of Hhfac on β-Si₃N₄(0001), changing how the surface is ended"], "slab": "The slab was cut from the bulk crystal, with five atomic planes. Its lowest layers are held at the bulk's places, and their cut bonds are capped with H. Its top was annealed with the learned potential PET-MAD-S 1.6, and r²SCAN+rVV10 then chose among several forms. Here its cell has 45 Si, 69 N, 47 H, 2 O, 5 C and 6 F in all, on 1.50 nm², which makes 0.67 of the added species per nm². The crystal's own narrow channels run straight through the slab, to its held back.", "definition": "A binding energy is the energy that takes one electron out of that atom's core shell, with the other electrons relaxed and the nuclei held, as in the main line of an X-ray photoelectron spectrum (XPS). It counts from the clean face's vacuum level, with the substrate's own lines held where they are on the clean face, as spectra are aligned in practice. A measured spectrum counts from the sample's Fermi level, and so lies several eV lower, so it's the distances between the lines here, the substrate's included, that compare with one. A shift is this line less the other, so that a positive one is a higher binding energy. Its initial-state part is the change in the depth of the shell's Kohn–Sham level without a hole, and its final-state part is the rest, which is negative where the hole is better screened. Satellites, multiplets and vibrations are left out.", "method": "Plane-wave PAW DFT in VASP 6.6.1, in r²SCAN, HSE06 and PBEsol, all on that one structure, with a cutoff of 450 eV, real-space projectors, Gaussian smearing of 0.05 eV, the Γ point, and the Coulomb kernel cut off across the vacuum. The PAW files are Si_GW, N_GW, H, O, C and F. Each energy is the difference of two self-consistent total energies, with and without the hole (ΔSCF). The hole is spherical and has no spin, and the rest of the core is frozen. The runs have no spin. The electron leaves the slab. Our own classical correction turns the thin slab, with a hole in every cell, into a thick solid with one hole. It treats the hole as a charge in a layered dielectric (after Komsa and Pasquarello, Phys. Rev. Lett. 110, 095505, 2013), whose permittivity is the slab's own answer to a field in r²SCAN. With a hole the bands' fillings are held, with few or no empty bands, so VASP's warnings of too few bands and of their order are expected. The energy is minimised until a step gains under 3 meV, or for at most 16 steps (twice, if those still gain over 30), in PBEsol from the ground state's orbitals, and then in each other functional from the last one's. That aims at the state which grows out of the ground state, though where the hole pulls an empty level down, electrons can drift into it. Charges are Bader's, from critic2, and count the hole's own. They're only a rough guide to a shift, since a hole makes its atom's basin swell, and the border between two atoms of one element moves easily. So a species' gain of Bader electrons overstates what the hole draws from the slab, most of all where its atom is bonded to the surface. A bond here is a distance within about 0.4 Å of the sum of two covalent radii.", "scale": "The calculation gives only differences, so each functional is made to match one measured line of each element, which no shift depends on: C 1s at 290.84 eV in CH4 gas (as given by Wang and Chong, 2025); F 1s at 694.31 eV in HF gas (as given by Beach, 1985); O 1s at 539.9 eV in H2O gas (as given by Ozaki et al., 2016); N 1s at 405.52 eV in NH3 gas (as given by Jana and Herbert, 2023); Si 2p3/2 at 107.1 eV in SiH4 gas (our estimate from the 107.3 eV that Ozaki et al., 2016 give for Si 2p, which we take for the doublet's centre).", "known_errors": "Our lab check was on OH, water and small molecules on oxides, half of them on TiO₂. r²SCAN missed 14 measured shifts between two lines of one element in one sample by 0.30 eV on average, or 11% of their mean size (HSE06 by 0.31 eV and PBEsol by 0.29 eV), and by 1.1 at most, and had the right sign in 14 of the 14 of 0.2 eV or more. It missed 4 distances between lines of unlike elements by 0.34 eV on average, or 0.16% (HSE06 by 0.26 eV and PBEsol by 0.53 eV), and by 0.5 at most. That met our own marks. It had no case like this one, with such a species on this sort of substrate, so these values' errors may be larger. On the molecules by which we chose the PAW files, r²SCAN's shifts differed on average from those of all-electron PySCF, whose whole core relaxes, by 0.05 eV for C (1%; 10 molecules; 0.03 eV in the final-state part alone), 0.03 eV for F (3%; 8 molecules; 0.01 eV in the final-state part alone), 0.03 eV for O (2%; 8 molecules; 0.05 eV in the final-state part alone), 0.04 eV for N (1%; 8 molecules; 0.02 eV in the final-state part alone) and 0.18 eV for Si (7%; 6 molecules; 0.11 eV in the final-state part alone). In tests on a few insulators and semiconductors, a line moved by 0.03 eV on average and 0.16 at most with the holes twice as far apart, at the same coverage (21 holes, in PBEsol); by 0.03 eV on average and 0.10 at most with a thicker slab (9 holes, in PBEsol); by 0.01 eV on average and 0.08 at most with a finer k-mesh (15 holes, in PBEsol); by 0.03 eV on average and 0.13 at most with a cutoff of 600 eV and exact projectors (9 holes, in r²SCAN). Between our thin slabs of one compound, the distance of the substrate's own lines from each other varies by up to about 0.4 eV (0.7 in SrTiO₃). No shift of a surface species from a free molecule was checked against measurements, and such a one also has the error of the face's vacuum level. The lines are for this coverage, and include the field of the species in the other cells. In three PBEsol tests outside metals, a quarter of the coverage moved a line by 0.14 to 0.37 eV, or 14 to 27% of the species' change to the vacuum level. A line also depends on its structure: bonds 0.02 Å shorter moved one molecule's Hf 4f by 0.22 eV.", "substrate": {"about": "Its own lines are of a hole on one atom near the clean slab's middle, which is only 4 Å under its outermost atoms, moved by their initial-state shifts to the mean of that element's atoms there.", "binding_energy_eV": {"Si 2p3/2": {"r²SCAN": 104.67, "HSE06": 104.68, "PBEsol": 104.55}, "N 1s": {"r²SCAN": 400.42, "HSE06": 400.44, "PBEsol": 400.55}}, "standard_deviation_of_those_atoms'_levels_in_r²SCAN_eV": {"Si": 0.05, "N": 0.1}, "electronic_permittivity_in_the_slab's_middle_in_r²SCAN": 4.1, "change_of_the_vacuum_level_from_the_clean_face's_in_r²SCAN_eV": 1.58}, "lines": [{"line": "C 1s", "atom": "C1", "which_is": "C in Hhfac, bonded to O and 2 C, and to N of the surface", "atoms_like_it_with_itself": 1, "bond_lengths_ang": {"O": [1.37], "C": [1.49, 1.55], "surface N": [1.55]}, "height_over_the_clean_face's_outermost_heavy_atom_ang": 1.4, "binding_energy_eV": {"r²SCAN": 292.02, "HSE06": 292.19, "PBEsol": 291.94}, "shifts": [{"from": "free Hhfac's C bonded to O and 2 C (the one at 294.33 eV in r²SCAN, 1.31, 1.36 and 1.52 Å from its heavy neighbours)", "eV": {"r²SCAN": -2.31, "HSE06": -2.29, "PBEsol": -2.33}, "initial-state_part_in_r²SCAN_eV": -1.4, "final-state_part_in_r²SCAN_eV": -0.91}], "in_r²SCAN": {"bader_charge_without_and_with_the_hole_e": [0.91, -0.16], "species'_gain_of_bader_electrons_with_the_hole": 0.5, "correction_for_the_hole's_images_already_included_eV": 2.33}}, {"line": "F 1s", "atom": "F2", "which_is": "F in Hhfac, bonded to C", "atoms_like_it_with_itself": 3, "bond_lengths_ang": {"C": [1.35]}, "height_over_the_clean_face's_outermost_heavy_atom_ang": 2.2, "binding_energy_eV": {"r²SCAN": 691.26, "HSE06": 691.26, "PBEsol": 691.22}, "shifts": [{"from": "free Hhfac's F bonded to C (the mean of 3 such atoms, at 694.42 eV in r²SCAN)", "eV": {"r²SCAN": -3.16, "HSE06": -3.21, "PBEsol": -3.16}, "initial-state_part_in_r²SCAN_eV": -2.16, "final-state_part_in_r²SCAN_eV": -1.0}], "in_r²SCAN": {"bader_charge_without_and_with_the_hole_e": [-0.67, 0.06], "species'_gain_of_bader_electrons_with_the_hole": 0.09, "range_of_the_like_atoms'_initial-state_shifts_from_this_one_eV": [-0.04, 0.15], "correction_for_the_hole's_images_already_included_eV": 2.47}}, {"line": "F 1s", "atom": "F3", "which_is": "F in Hhfac, bonded to C", "atoms_like_it_with_itself": 3, "bond_lengths_ang": {"C": [1.35]}, "height_over_the_clean_face's_outermost_heavy_atom_ang": 1.7, "binding_energy_eV": {"r²SCAN": 691.8, "HSE06": 691.81, "PBEsol": 691.74}, "shifts": [{"from": "free Hhfac's F bonded to C (the mean of 3 such atoms, at 694.56 eV in r²SCAN, which lie from 694.52 to 694.63)", "eV": {"r²SCAN": -2.76, "HSE06": -2.77, "PBEsol": -2.78}, "initial-state_part_in_r²SCAN_eV": -1.62, "final-state_part_in_r²SCAN_eV": -1.14}], "in_r²SCAN": {"bader_charge_without_and_with_the_hole_e": [-0.67, 0.06], "species'_gain_of_bader_electrons_with_the_hole": 0.09, "range_of_the_like_atoms'_initial-state_shifts_from_this_one_eV": [-0.06, 0.06], "correction_for_the_hole's_images_already_included_eV": 2.39}}, {"line": "O 1s", "atom": "O4", "which_is": "O in Hhfac, bonded to H and C", "atoms_like_it_with_itself": 1, "bond_lengths_ang": {"H": [1.04], "C": [1.37]}, "hydrogen_bonds": ["accepted from N, 2.26 Å from the H", "donated to O, 1.47 Å from the H"], "height_over_the_clean_face's_outermost_heavy_atom_ang": 1.7, "binding_energy_eV": {"r²SCAN": 536.02, "HSE06": 535.99, "PBEsol": 536.01}, "shifts": [{"from": "free Hhfac's O bonded to H and C", "eV": {"r²SCAN": -4.41, "HSE06": -4.42, "PBEsol": -4.39}, "initial-state_part_in_r²SCAN_eV": -3.49, "final-state_part_in_r²SCAN_eV": -0.92}], "in_r²SCAN": {"bader_charge_without_and_with_the_hole_e": [-1.24, -0.72], "species'_gain_of_bader_electrons_with_the_hole": 0.21, "correction_for_the_hole's_images_already_included_eV": 2.35}}, {"line": "O 1s", "atom": "O5", "which_is": "O in Hhfac, bonded to C", "atoms_like_it_with_itself": 1, "bond_lengths_ang": {"C": [1.28]}, "hydrogen_bonds": ["accepted from N, 1.91 Å from the H", "accepted from O, 1.47 Å from the H"], "height_over_the_clean_face's_outermost_heavy_atom_ang": 2.6, "binding_energy_eV": {"r²SCAN": 534.52, "HSE06": 534.4, "PBEsol": 534.61}, "shifts": [{"from": "free Hhfac's O bonded to C", "eV": {"r²SCAN": -4.38, "HSE06": -4.51, "PBEsol": -4.33}, "initial-state_part_in_r²SCAN_eV": -3.45, "final-state_part_in_r²SCAN_eV": -0.93}], "in_r²SCAN": {"bader_charge_without_and_with_the_hole_e": [-1.21, -0.7], "species'_gain_of_bader_electrons_with_the_hole": 0.16, "correction_for_the_hole's_images_already_included_eV": 2.42}}, {"line": "C 1s", "atom": "C6", "which_is": "C in Hhfac, bonded to 3 F and C", "atoms_like_it_with_itself": 1, "bond_lengths_ang": {"F": [1.34, 1.35, 1.35], "C": [1.53]}, "height_over_the_clean_face's_outermost_heavy_atom_ang": 3.0, "doubt": "Its energy was slow to settle, probably as electrons drifted into a level that the hole pulls down. So every functional's value may include some or all of that transfer, and a measured line may be split, or lie higher. ", "binding_energy_eV": {"r²SCAN": 295.6, "HSE06": 295.84, "PBEsol": 295.4}, "shifts": [{"from": "free Hhfac's C bonded to 3 F and C (the one at 298.76 eV in r²SCAN, 1.32, 1.34, 1.35 and 1.54 Å from its heavy neighbours)", "eV": {"r²SCAN": -3.16, "HSE06": -3.2, "PBEsol": -3.15}, "initial-state_part_in_r²SCAN_eV": -2.24, "final-state_part_in_r²SCAN_eV": -0.92}], "in_r²SCAN": {"bader_charge_without_and_with_the_hole_e": [1.78, 0.86], "species'_gain_of_bader_electrons_with_the_hole": 0.12, "correction_for_the_hole's_images_already_included_eV": 2.52}}, {"line": "C 1s", "atom": "C7", "which_is": "C in Hhfac, bonded to 3 F and C", "atoms_like_it_with_itself": 1, "bond_lengths_ang": {"F": [1.32, 1.35, 1.36], "C": [1.55]}, "height_over_the_clean_face's_outermost_heavy_atom_ang": 2.1, "doubt": "Its energy was slow to settle, probably as electrons drifted into a level that the hole pulls down. So every functional's value may include some or all of that transfer, and a measured line may be split, or lie higher. ", "binding_energy_eV": {"r²SCAN": 295.89, "HSE06": 296.15, "PBEsol": 295.69}, "shifts": [{"from": "free Hhfac's C bonded to 3 F and C (the one at 299.11 eV in r²SCAN, 1.34, 1.34, 1.34 and 1.52 Å from its heavy neighbours)", "eV": {"r²SCAN": -3.22, "HSE06": -3.21, "PBEsol": -3.2}, "initial-state_part_in_r²SCAN_eV": -2.01, "final-state_part_in_r²SCAN_eV": -1.21}], "in_r²SCAN": {"bader_charge_without_and_with_the_hole_e": [1.82, 0.9], "species'_gain_of_bader_electrons_with_the_hole": 0.17, "correction_for_the_hole's_images_already_included_eV": 2.41}}, {"line": "C 1s", "atom": "C8", "which_is": "C in Hhfac, bonded to O and 2 C", "atoms_like_it_with_itself": 1, "bond_lengths_ang": {"O": [1.28], "C": [1.37, 1.53]}, "height_over_the_clean_face's_outermost_heavy_atom_ang": 2.4, "binding_energy_eV": {"r²SCAN": 290.2, "HSE06": 290.34, "PBEsol": 290.14}, "shifts": [{"from": "free Hhfac's C bonded to O and 2 C (the one at 294.47 eV in r²SCAN, 1.23, 1.43 and 1.54 Å from its heavy neighbours)", "eV": {"r²SCAN": -4.27, "HSE06": -4.39, "PBEsol": -4.22}, "initial-state_part_in_r²SCAN_eV": -3.2, "final-state_part_in_r²SCAN_eV": -1.07}], "in_r²SCAN": {"bader_charge_without_and_with_the_hole_e": [0.81, -0.4], "species'_gain_of_bader_electrons_with_the_hole": 0.17, "correction_for_the_hole's_images_already_included_eV": 2.42}}, {"line": "C 1s", "atom": "C9", "which_is": "C in Hhfac, bonded to H and 2 C", "atoms_like_it_with_itself": 1, "bond_lengths_ang": {"H": [1.08], "C": [1.37, 1.49]}, "height_over_the_clean_face's_outermost_heavy_atom_ang": 1.9, "binding_energy_eV": {"r²SCAN": 287.74, "HSE06": 287.74, "PBEsol": 287.8}, "shifts": [{"from": "free Hhfac's C bonded to H and 2 C", "eV": {"r²SCAN": -4.05, "HSE06": -4.09, "PBEsol": -4.01}, "initial-state_part_in_r²SCAN_eV": -2.84, "final-state_part_in_r²SCAN_eV": -1.21}], "in_r²SCAN": {"bader_charge_without_and_with_the_hole_e": [-0.06, -1.22], "species'_gain_of_bader_electrons_with_the_hole": 0.18, "correction_for_the_hole's_images_already_included_eV": 2.41}}, {"line": "N 1s", "atom": "N10", "which_is": "surface N bonded to 2 H and Si, and to C of the species", "atoms_like_it_with_itself": 1, "bond_lengths_ang": {"H": [1.03, 1.04], "Si": [1.84], "species C": [1.55]}, "hydrogen_bonds": ["donated to N, 1.85 Å from the H", "donated to N, 2.19 Å from the H"], "height_over_the_clean_face's_outermost_heavy_atom_ang": -0.1, "binding_energy_eV": {"r²SCAN": 403.87, "HSE06": 403.98, "PBEsol": 403.8}, "shifts": [{"from": "the substrate's own line", "eV": {"r²SCAN": 3.45, "HSE06": 3.55, "PBEsol": 3.24}, "initial-state_part_in_r²SCAN_eV": 3.0, "final-state_part_in_r²SCAN_eV": 0.45}], "in_r²SCAN": {"bader_charge_without_and_with_the_hole_e": [-1.44, -1.37], "correction_for_the_hole's_images_already_included_eV": 2.17}}], "agreement_of_the_functionals": {"shifts_whose_sign_they_agree_on": 10, "shifts_whose_sign_they_disagree_on": 0, "their_mean_span": "0.09 eV, or 3% of the shifts' mean size"}, "clean_face's_top_atoms'_binding_energies_in_r²SCAN_eV": ["N bonded to 2 H and Si, 0.0 Å deep: 402.16", "N bonded to H and 2 Si, 1.5 Å deep: 400.95", "N bonded to 3 Si, 1.2 Å deep: 400.59", "N bonded to 3 Si, 2.9 Å deep: 400.64"], "structure": {"about": "In Å, with z along the outward normal. The atoms with lines are numbered, and the rest of the species and the slab's nearest atoms follow.", "cell_ang": [[13.158, 0.0, 0.0], [-6.579, 11.395, 0.0], [0.0, 0.0, 23.0]], "atoms": ["C1 0.00 0.00 0.00", "F2 -4.10 2.03 0.76", "F3 2.03 -1.26 0.24", "O4 0.71 1.14 0.24", "O5 -1.27 2.30 1.14", "C6 -3.33 1.22 1.53", "C7 0.76 -1.17 0.69", "C8 -1.90 1.19 1.01", "C9 -1.42 0.04 0.44", "N10 0.14 -0.36 -1.50", "F 0.17 -2.36 0.43", "F 0.80 -1.01 2.00", "F -3.94 0.01 1.52", "F -3.40 1.69 2.78", "H -1.99 -0.87 0.43", "H 0.02 1.80 0.66", "H 1.15 -0.36 -1.69", "H -0.17 -1.33 -1.70", "Si -0.49 0.66 -2.91", "H -1.51 3.14 -0.56", "H -3.36 -0.23 -1.22", "H 1.92 2.87 -0.57", "H -4.83 -0.67 -0.59", "H -1.40 -4.33 -0.57", "N 0.16 -2.70 -2.91", "H 0.97 -2.86 -2.30", "N -0.06 -0.25 -4.31", "N 0.17 2.20 -2.71", "H 1.77 -4.51 -0.61", "N -1.89 3.46 -1.44", "N -2.18 0.77 -2.89", "N -4.31 -0.48 -1.44", "N 2.53 0.83 -2.92", "H 3.00 0.47 -2.09", "H -2.57 -3.38 -1.30", "H 4.99 -0.87 -0.67", "N 2.33 3.27 -1.41", "H -2.51 1.46 -2.21", "Si 0.65 -1.83 -4.32", "N -1.89 -4.12 -1.43"]}, "run_times": ["the ground state of a slab in VASP, in PBEsol and then r²SCAN and then HSE06, with its answer to a field (174 atoms): 1,766 s on 16 vCPUs (Intel Xeon).", "a core hole of a slab in VASP, in PBEsol and then r²SCAN and then HSE06, 10 runs (174 atoms): 1,637 to 3,327 s each on 16 vCPUs (AMD EPYC, Intel Xeon)."]}